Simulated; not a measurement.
{"formula": "Y2BiRuO8", "space_group": "Cmmm", "property": "orbital make-up of the electronic states", "method": {"name": "r²SCAN, with Löwdin's projections of the states", "program": "our DFT code", "known_error": "In our tests on 61 crystals, our DFT code and VASP agreed within 0.05 eV on a centre and 1 point on a share nine times in ten, but another choice of orbitals often changes a share by 10 to 60% of itself, and typically moves a centre by 0.1 eV, or by 0.3 for an early metal's d and 0.7 for a metal's p."}, "notes": ["Our DFT code projects the states on free atoms' orbitals, made orthogonal by Löwdin's method, and our own script averages over energy, so counts and shares are approximate.", "A shell's centre is the mean energy of the middle 80% of its filled states, over all its element's atoms, and its marks are the means around their 10% and 90% points. Its count includes its share of the bonds, so a formally empty shell has one too.", "What a shell has below the lowest energy that is counted, as in the 2s bands of N, O and F, is left out, so its count can be short.", "Energies are from the valence-band top, and states are counted down to −12 eV, or −17 for Bi 6s. A shell may have gaps between its marks, so its centre is a mean and needn't be a level. Weight in a distant band can pull a mark far out, and the centre too.", "The shares of the highest filled and the lowest empty state are means over any states that are degenerate with them. Those within 0.3 eV can differ, since a flatter band nearby can outweigh that state.", "The rest of the states lies in shells that aren't named, such as most elements' outer s, or in no orbital, as between the atoms. Most metals' empty p shells aren't projected on, so their neighbours' counts and shares take in part of that weight.", "The d shell of Y is wide enough to take in part of the neighbours' states, so its weight in the filled states can be too high.", "These states are calculated without spin–orbit coupling, which would split Bi 6p.", "The remaining notes are on the crystal's structure and ground state.", "The magnetic orders were compared without spin–orbit coupling, which is strong on Ru, and can change which is lowest.", "r²SCAN can choose the wrong magnetic order, or give one to a crystal that really has none."], "caution": "The crystal's structure or ground state is in some doubt; see the notes after the results.", "values": {"filled_shells": {"Y 4d": {"electrons_per_atom": 1.1, "centre_eV": -3.28, "lower_mark_eV": -5.6, "upper_mark_eV": -1.6}, "Bi 6s": {"electrons_per_atom": 1.2, "centre_eV": -9.22, "lower_mark_eV": -9.6, "upper_mark_eV": -4.1}, "Bi 6p": {"electrons_per_atom": 1.1, "centre_eV": -4.53, "lower_mark_eV": -5.8, "upper_mark_eV": -2.2}, "Ru 4d": {"electrons_per_atom": 5.6, "centre_eV": -4.02, "lower_mark_eV": -6.0, "upper_mark_eV": -0.3}, "O 2p": {"electrons_per_atom": 4.9, "centre_eV": -2.84, "lower_mark_eV": -5.4, "upper_mark_eV": -1.3}}, "shares_within_0.3_eV_of_the_valence_band_top_percent": {"O 2p": 48, "Ru 4d": 45, "Y 4d": 3, "Bi 6p": 1, "the rest": 3}, "shares_within_0.3_eV_of_the_conduction_band_bottom_percent": {"Ru 4d": 47, "O 2p": 45, "Y 4d": 5, "the rest": 2}, "shares_of_the_highest_filled_state_percent": {"O 2p": 50, "Ru 4d": 43, "Y 4d": 2, "the rest": 3}, "shares_of_the_lowest_empty_state_percent": {"Ru 4d": 50, "O 2p": 41, "Y 4d": 8, "the rest": 1}}, "structure": {"cell": {"a": 6.935, "b": 7.102, "c": 6.648}, "sites": [["Y", "4k", 0, 0, 0.2534], ["Bi", "2b", 0.5, 0, 0], ["Ru", "2c", 0.5, 0, 0.5], ["O", "4g", 0.1983, 0, 0], ["O", "4h", 0.2318, 0, 0.5], ["O", "8n", 0, 0.3193, 0.2714]], "relaxed_in": "r²SCAN", "starting_structure": "a calculated one from the Alexandria database"}, "ground_state": {"method": "r²SCAN", "program": "our DFT code", "energy_above_hull_meV_per_atom": 96, "magnetic_order": "antiferromagnetic"}, "notes_on_the_results": {"notes": ["The remaining notes are on the crystal's structure and ground state.", "Without a U, the gap in r²SCAN of a compound with moments on an open d shell can be several times too narrow."]}, "run_times": {"this_property": ["Our DFT code, r²SCAN single point with density of states (24 atoms, 5×5×5 k-mesh, 9×9×9 k-mesh for the density of states, spin-polarised): 49 s on 16 vCPUs (AMD EPYC)."]}}